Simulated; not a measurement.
{"material": "Nb₃Pb on c-BN(001)", "family": "contacts to nitride semiconductors", "design": {"semiconductor": "c-BN", "face": "(001)", "contact": "Nb3Pb"}, "name": "Nb₃Pb on c-BN(001)", "semiconductor": "c-BN", "semiconductor_face": "(001)", "contact": "Nb3Pb", "contact_structure": "relaxed from COD 1523834", "contact_space_group": "Pm-3n", "spin": "none, so any magnetic order is left out", "terminating_element": null, "segregated_element": null, "method": "Periodic cells of alternating semiconductor and contact, each with two interfaces and its own orientation of the contact, which takes the strain. The learned potential PET-MAD chose each cell's endings and arrangement. Our DFT code then relaxed all but the semiconductor's middle in r²SCAN (PAW, 480 eV). A barrier joins r²SCAN's Fermi level to the bulk's HSE06 band edges through the electrostatic potential in that middle, with spin–orbit coupling in the valence edge. It and the interface energy are means of the cell's two interfaces. The interface energy is against the bulk semiconductor and the strained contact, whose strain energy is the learned potential's, at the chemical potentials given, which are in the middle of any range that is left free, and against the pure element for any added atoms. That with no reservoir has each cell at the potentials that favour it least, of those that the two crystals allow. A relaxation has settled once its forces are under 0.12 eV/Å and the next step promises under 0.03 eV, or once they are under 0.35 eV/Å and two steps have gained under 0.03 eV.", "check_against_measurements": {"summary": "This method failed its comparison with measurements on such contacts. Against published electron barriers of 13 contacts on GaN and AlN, it was 1.16 eV off (root mean square), though studies of n-type and p-type layers differ by more than that among themselves. Within one study, the difference between two contacts was 1.00 eV off, which is worse than the 0.42 eV of predicting none. AlGaN₂, BN, most compounds and interface energies are unchecked. That comparison came before the search was made to favour stoichiometric faces, and a rerun of most of its cases was still worse than predicting none. The calculated gaps of GaN and AlN are 3.15 and 5.61 eV, against a measured 3.43 (Liu et al., MRS Proceedings) and 6.02 (Physical Review B 82, 075208, 2010). So these values are this method's, and aren't known to be a real contact's.", "properties": {}}, "notes": ["every interface is clean and at 0 K; the search lets the outer 3 to 4 Å of each crystal mix, which for a reactive metal can take up most or all of the contact, as that may be only 11 Å thick", "the search is short and can miss the lowest arrangement, and the barriers have no image lowering or band bending", "the k-mesh is shifted to leave out the zone's centre, so states at a band's very edge aren't sampled; a negative barrier means that the Fermi level lies in the band, and its size is rough", "VASP supplied the band edges' small steps from the k-mesh to the true extrema, and the spin–orbit shift", "in choosing the cells, any more or less N than a stoichiometric face has was priced at whichever end of the semiconductor's range of chemical potentials favours it least"], "electron_barrier_eV": 3.46, "hole_barrier_eV": 2.32, "hse06_band_gap_eV": 5.78, "interface_energy_J_per_m2": 3.12, "interface_energy_with_no_reservoir_J_per_m2": 3.33, "values_are": "means over the cells", "cells_without_a_result": 0, "barrier_standard_error_eV": 0.21, "barrier_standard_error_is": "from the difference between a cell's two interfaces", "chemical_potentials_against_the_elements_eV": {"B": -1.32, "N": -1.32, "Nb": 0.03, "Pb": 0.03}, "cells": [{"contact_face": "(110)", "contact_strains_percent": [1.3, -4.5], "area_angstrom2": 39.2, "formula": "B58N58Nb21Pb6", "electron_barrier_eV": 3.48, "hole_barrier_eV": 2.3, "interface_energy_J_per_m2": 3.49, "rough_electron_barriers_at_the_semiconductors_upper_and_lower_faces_from_the_field_in_its_middle_eV": [3.33, 3.63], "k_mesh": [6, 4, 1], "largest_force_eV_per_angstrom": 0.318, "relaxation_settled": true, "thickest_mixed_layer_angstrom": 0.0, "contact_atoms": 27, "contact_atoms_over_3.6_angstrom_from_the_semiconductors": 15, "structure_from_the_learned_potential": {"lattice_angstrom": [[5.11, 0.0, 0.0], [0.0, 7.665, 0.0], [0.448, 2.877, 31.052]], "species": ["Nb", "Nb", "Pb", "Pb", "Nb", "Nb", "Nb", "Nb", "Nb", "B", "B", "B", "N", "N", "N", "N", "N", "N", "B", "B", "B", "B", "B", "B", "N", "N", "N", "N", "N", "N", "B", "B", "B", "B", "B", "B", "N", "N", "N", "N", "N", "N", "B", "B", "B", "B", "B", "B", "N", "N", "N", "N", "N", "N", "B", "B", "B", "B", "B", "B", "N", "N", "N", "N", "N", "N", "B", "B", "B", "B", "B", "B", "N", "N", "N", "N", "N", "N", "B", "B", "B", "B", "B", "B", "N", "N", "N", "N", "N", "N", "B", "B", "B", "B", "B", "B", "N", "N", "N", "N", "N", "N", "B", "B", "B", "B", "B", "B", "N", "N", "N", "N", "N", "N", "B", "B", "B", "B", "B", "B", "N", "N", "N", "B", "N", "Nb", "Nb", "Nb", "Nb", "Pb", "Pb", "Nb", "Nb", "Nb", "Nb", "Nb", "Nb", "Pb", "Pb", "Nb", "Nb", "Nb", "Nb"], "cartesian_positions_angstrom": [[0.348, 4.945, -13.126], [2.813, 3.036, -13.132], [2.919, 5.853, -12.257], [0.249, 2.133, -12.07], [2.788, 1.086, -11.114], [0.469, 6.967, -11.091], [1.47, 4.014, -9.959], [3.92, 3.731, -9.883], [3.446, 6.54, -9.576], [1.539, 1.218, -9.01], [1.112, 6.368, -8.941], [3.615, 1.264, -8.928], [1.292, 2.495, -8.224], [3.849, 2.513, -8.138], [3.822, 5.088, -8.128], [1.266, 7.661, -8.113], [1.269, 5.15, -8.11], [3.827, 0.093, -8.002], [0.027, 2.538, -7.274], [2.548, 2.566, -7.249], [5.086, 5.09, -7.25], [2.56, 5.092, -7.24], [5.105, 0.022, -7.169], [2.556, 0.004, -7.133], [0.007, 3.815, -6.346], [2.545, 3.824, -6.335], [-0.003, 6.386, -6.311], [2.558, 6.376, -6.3], [2.539, 1.291, -6.29], [0.023, 1.291, -6.301], [3.833, 3.822, -5.434], [1.276, 3.823, -5.423], [3.835, 6.381, -5.408], [1.277, 6.374, -5.405], [3.842, 1.287, -5.409], [1.276, 1.289, -5.39], [3.834, 0.001, -4.52], [1.275, 5.099, -4.514], [3.832, 2.555, -4.514], [3.838, 5.103, -4.524], [1.279, -0.003, -4.512], [1.281, 2.557, -4.499], [2.558, 0.001, -3.611], [2.56, 2.559, -3.599], [2.559, 5.106, -3.615], [5.111, 0.0, -3.611], [5.11, 2.557, -3.601], [5.11, 5.108, -3.61], [2.555, 1.278, -2.71], [2.555, 3.832, -2.71], [2.555, 6.387, -2.71], [5.11, 1.278, -2.71], [5.11, 3.832, -2.71], [5.11, 6.387, -2.71], [3.832, 6.387, -1.807], [3.832, 1.278, -1.807], [3.832, 3.832, -1.807], [1.278, 6.387, -1.807], [1.278, 1.278, -1.807], [1.278, 3.832, -1.807], [3.832, 7.665, -0.903], [3.832, 2.555, -0.903], [3.832, 5.11, -0.903], [1.278, 7.665, -0.903], [1.278, 2.555, -0.903], [1.278, 5.11, -0.903], [0.0, 5.11, 0.0], [0.0, 0.0, 0.0], [0.0, 2.555, 0.0], [2.555, 5.11, 0.0], [2.555, 0.0, 0.0], [2.555, 2.555, 0.0], [0.0, 6.387, 0.903], [0.0, 1.278, 0.903], [0.0, 3.832, 0.903], [2.555, 6.387, 0.903], [2.555, 1.278, 0.903], [2.555, 3.832, 0.903], [1.278, 3.832, 1.807], [1.278, 6.387, 1.807], [1.278, 1.278, 1.807], [3.832, 3.832, 1.807], [3.832, 6.387, 1.807], [3.832, 1.278, 1.807], [1.278, 5.11, 2.71], [1.278, 7.665, 2.71], [1.278, 2.555, 2.71], [3.832, 5.11, 2.71], [3.832, 7.665, 2.71], [3.832, 2.555, 2.71], [2.549, 2.556, 3.601], [2.554, 5.109, 3.608], [2.558, -0.007, 3.599], [0.009, 2.554, 3.605], [0.003, 5.111, 3.604], [-0.003, -0.009, 3.601], [0.018, 3.846, 4.504], [2.552, 1.269, 4.499], [5.106, 1.259, 4.504], [2.564, 3.837, 4.511], [2.545, 6.386, 4.521], [5.102, 6.378, 4.532], [1.27, 1.272, 5.383], [3.827, 1.288, 5.377], [3.864, 3.848, 5.378], [1.286, 3.837, 5.406], [3.813, 6.357, 5.418], [1.275, 6.369, 5.421], [3.866, 2.59, 6.245], [1.3, 2.52, 6.279], [3.766, 7.653, 6.308], [1.217, 0.004, 6.354], [1.316, 5.127, 6.354], [3.856, 5.088, 6.352], [2.487, 0.035, 7.112], [2.608, 2.711, 7.12], [0.033, 2.578, 7.18], [2.602, 4.763, 7.209], [4.989, 7.65, 7.288], [0.059, 5.144, 7.322], [0.22, 3.826, 8.045], [4.784, 1.335, 8.117], [4.982, 6.439, 8.196], [3.213, 1.5, 8.408], [2.508, 0.14, 8.542], [2.184, 3.518, 9.217], [3.376, 6.128, 9.681], [4.657, 2.948, 9.716], [0.753, 0.138, 9.814], [0.74, 5.195, 11.158], [3.255, 1.033, 11.299], [3.279, 4.078, 12.146], [0.747, 2.142, 12.184], [2.021, 6.906, 13.192], [4.592, 6.903, 13.2], [0.739, 4.015, 14.03], [3.31, 2.186, 14.067], [0.749, 1.187, 15.067], [3.297, 4.986, 15.051], [0.745, 5.995, 16.046], [3.301, 0.152, 16.004], [2.038, 3.105, 16.975], [4.586, 3.118, 16.967]]}, "structure_relaxed_in_r2scan": {"lattice_angstrom": [[5.11, 0.0, 0.0], [0.0, 7.665, 0.0], [0.419, 2.818, 30.999]], "species": ["Nb", "Nb", "Pb", "Pb", "Nb", "Nb", "Nb", "Nb", "Nb", "B", "B", "B", "N", "N", "N", "N", "N", "N", "B", "B", "B", "B", "B", "B", "N", "N", "N", "N", "N", "N", "B", "B", "B", "B", "B", "B", "N", "N", "N", "N", "N", "N", "B", "B", "B", "B", "B", "B", "N", "N", "N", "N", "N", "N", "B", "B", "B", "B", "B", "B", "N", "N", "N", "N", "N", "N", "B", "B", "B", "B", "B", "B", "N", "N", "N", "N", "N", "N", "B", "B", "B", "B", "B", "B", "N", "N", "N", "N", "N", "N", "B", "B", "B", "B", "B", "B", "N", "N", "N", "N", "N", "N", "B", "B", "B", "B", "B", "B", "N", "N", "N", "N", "N", "N", "B", "B", "B", "B", "B", "B", "N", "N", "N", "B", "N", "Nb", "Nb", "Nb", "Nb", "Pb", "Pb", "Nb", "Nb", "Nb", "Nb", "Nb", "Nb", "Pb", "Pb", "Nb", "Nb", "Nb", "Nb"], "cartesian_positions_angstrom": [[0.312, 5.022, -13.109], [2.825, 3.088, -13.11], [2.877, 5.886, -12.192], [0.255, 2.22, -12.078], [2.786, 1.126, -11.125], [0.399, 7.051, -11.057], [1.494, 3.976, -9.959], [3.944, 3.895, -9.911], [3.3, 6.66, -9.499], [1.521, 1.214, -9.025], [1.022, 6.338, -8.96], [3.678, 1.246, -8.897], [1.296, 2.472, -8.227], [3.859, 2.511, -8.18], [3.801, 5.114, -8.147], [1.269, 7.642, -8.143], [1.236, 5.152, -8.127], [3.868, 0.096, -7.95], [0.017, 2.532, -7.292], [2.561, 2.567, -7.29], [5.068, 5.096, -7.261], [2.548, 5.108, -7.259], [5.127, 0.011, -7.143], [2.574, 0.003, -7.128], [0.003, 3.817, -6.368], [2.551, 3.824, -6.361], [0.005, 6.379, -6.301], [2.553, 6.385, -6.301], [2.553, 1.292, -6.303], [0.032, 1.29, -6.292], [3.84, 3.82, -5.455], [1.273, 3.826, -5.45], [3.839, 6.375, -5.41], [1.28, 6.371, -5.408], [3.842, 1.289, -5.403], [1.292, 1.289, -5.396], [3.838, -0.007, -4.512], [1.283, 5.098, -4.522], [3.837, 2.565, -4.521], [3.836, 5.095, -4.527], [1.285, -0.01, -4.509], [1.285, 2.565, -4.514], [2.559, 0.001, -3.611], [2.562, 2.559, -3.615], [2.561, 5.104, -3.618], [5.118, 0.001, -3.612], [5.115, 2.561, -3.616], [5.114, 5.103, -3.62], [2.555, 1.278, -2.71], [2.555, 3.832, -2.71], [2.555, 6.387, -2.71], [5.11, 1.278, -2.71], [5.11, 3.832, -2.71], [5.11, 6.387, -2.71], [3.832, 6.387, -1.807], [3.832, 1.278, -1.807], [3.832, 3.832, -1.807], [1.278, 6.387, -1.807], [1.278, 1.278, -1.807], [1.278, 3.832, -1.807], [3.832, 7.665, -0.903], [3.832, 2.555, -0.903], [3.832, 5.11, -0.903], [1.278, 7.665, -0.903], [1.278, 2.555, -0.903], [1.278, 5.11, -0.903], [0.0, 5.11, 0.0], [0.0, 0.0, 0.0], [0.0, 2.555, 0.0], [2.555, 5.11, 0.0], [2.555, 0.0, 0.0], [2.555, 2.555, 0.0], [0.0, 6.387, 0.903], [0.0, 1.278, 0.903], [0.0, 3.832, 0.903], [2.555, 6.387, 0.903], [2.555, 1.278, 0.903], [2.555, 3.832, 0.903], [1.278, 3.832, 1.807], [1.278, 6.387, 1.807], [1.278, 1.278, 1.807], [3.832, 3.832, 1.807], [3.832, 6.387, 1.807], [3.832, 1.278, 1.807], [1.278, 5.11, 2.71], [1.278, 7.665, 2.71], [1.278, 2.555, 2.71], [3.832, 5.11, 2.71], [3.832, 7.665, 2.71], [3.832, 2.555, 2.71], [2.554, 2.562, 3.608], [2.552, 5.108, 3.613], [2.555, -0.008, 3.616], [0.002, 2.559, 3.607], [0.003, 5.11, 3.614], [-0.001, -0.007, 3.619], [0.015, 3.842, 4.509], [2.553, 1.276, 4.506], [5.105, 1.272, 4.513], [2.56, 3.841, 4.513], [2.547, 6.38, 4.529], [5.108, 6.379, 4.539], [1.27, 1.273, 5.407], [3.826, 1.283, 5.403], [3.862, 3.848, 5.4], [1.283, 3.835, 5.42], [3.817, 6.349, 5.441], [1.277, 6.363, 5.447], [3.87, 2.588, 6.262], [1.298, 2.526, 6.293], [3.766, 7.645, 6.321], [1.218, 0.002, 6.354], [1.309, 5.115, 6.366], [3.854, 5.082, 6.376], [2.477, 0.028, 7.124], [2.612, 2.676, 7.122], [0.033, 2.589, 7.204], [2.598, 4.818, 7.231], [4.984, 7.65, 7.3], [0.057, 5.127, 7.347], [0.224, 3.818, 8.094], [4.78, 1.35, 8.147], [4.97, 6.437, 8.207], [3.188, 1.488, 8.409], [2.477, 0.155, 8.56], [2.173, 3.537, 9.193], [3.342, 6.154, 9.647], [4.576, 2.96, 9.75], [0.711, 0.114, 9.816], [0.739, 5.178, 11.182], [3.253, 1.007, 11.328], [3.273, 4.061, 12.161], [0.744, 2.108, 12.139], [1.997, 6.886, 13.202], [4.551, 6.875, 13.215], [0.688, 3.994, 13.969], [3.251, 2.174, 14.048], [0.693, 1.187, 15.064], [3.249, 4.95, 15.054], [0.695, 5.98, 16.032], [3.248, 0.109, 16.002], [1.999, 3.07, 16.962], [4.52, 3.1, 16.992]]}}, {"contact_face": "(100)", "contact_strains_percent": [-4.5, -4.5], "area_angstrom2": 26.1, "formula": "B39N40Nb17Pb5", "electron_barrier_eV": 3.43, "hole_barrier_eV": 2.35, "interface_energy_J_per_m2": 2.76, "rough_electron_barriers_at_the_semiconductors_upper_and_lower_faces_from_the_field_in_its_middle_eV": [3.04, 3.83], "k_mesh": [6, 6, 1], "largest_force_eV_per_angstrom": 0.173, "relaxation_settled": true, "thickest_mixed_layer_angstrom": 0.0, "contact_atoms": 22, "contact_atoms_over_3.6_angstrom_from_the_semiconductors": 14, "structure_from_the_learned_potential": {"lattice_angstrom": [[5.11, 0.0, 0.0], [0.0, 5.11, 0.0], [-0.088, -1.283, 33.88]], "species": ["Nb", "Nb", "Pb", "Nb", "Nb", "B", "N", "N", "N", "N", "B", "B", "B", "B", "N", "N", "N", "N", "B", "B", "B", "B", "N", "N", "N", "N", "B", "B", "B", "B", "N", "N", "N", "N", "B", "B", "B", "B", "N", "N", "N", "N", "B", "B", "B", "B", "N", "N", "N", "N", "B", "B", "B", "B", "N", "N", "N", "N", "B", "B", "B", "B", "N", "N", "N", "N", "B", "B", "B", "B", "N", "N", "N", "N", "B", "B", "B", "B", "N", "N", "N", "N", "B", "B", "Nb", "Nb", "Nb", "Pb", "Nb", "Nb", "Nb", "Pb", "Nb", "Nb", "Pb", "Nb", "Nb", "Nb", "Nb", "Pb", "Nb"], "cartesian_positions_angstrom": [[2.704, 3.842, -12.279], [1.594, 1.28, -11.188], [0.097, 3.832, -10.97], [3.976, 1.275, -9.864], [2.564, 3.836, -9.296], [1.326, 1.274, -8.922], [3.795, 2.55, -8.153], [3.795, 0.007, -8.148], [1.306, 2.518, -8.088], [1.306, 0.036, -8.086], [5.094, 2.582, -7.28], [5.096, 5.08, -7.279], [2.572, 2.53, -7.185], [2.569, 0.024, -7.182], [5.096, 1.276, -6.338], [5.104, 3.831, -6.334], [2.559, 3.831, -6.289], [2.565, 1.278, -6.275], [1.261, 1.276, -5.416], [1.27, 3.832, -5.417], [3.842, 3.833, -5.408], [3.847, 1.277, -5.405], [1.271, 2.554, -4.518], [1.268, -0.001, -4.516], [3.84, 2.555, -4.51], [3.84, -0.0, -4.507], [2.556, 2.555, -3.612], [2.554, 0.0, -3.612], [5.112, 2.556, -3.607], [5.111, -0.001, -3.605], [2.555, 3.832, -2.71], [2.555, 1.278, -2.71], [5.11, 3.832, -2.71], [5.11, 1.278, -2.71], [3.832, 1.278, -1.807], [3.832, 3.832, -1.807], [1.278, 1.278, -1.807], [1.278, 3.832, -1.807], [3.832, 2.555, -0.903], [3.832, 5.11, -0.903], [1.278, 2.555, -0.903], [1.278, 5.11, -0.903], [0.0, 0.0, 0.0], [0.0, 2.555, 0.0], [2.555, 0.0, 0.0], [2.555, 2.555, 0.0], [0.0, 1.278, 0.903], [0.0, 3.832, 0.903], [2.555, 1.278, 0.903], [2.555, 3.832, 0.903], [1.278, 3.832, 1.807], [1.278, 1.278, 1.807], [3.832, 3.832, 1.807], [3.832, 1.278, 1.807], [1.278, 5.11, 2.71], [1.278, 2.555, 2.71], [3.832, 5.11, 2.71], [3.832, 2.555, 2.71], [2.555, 2.556, 3.599], [2.555, 0.001, 3.605], [0.001, 2.555, 3.608], [0.002, -0.0, 3.611], [2.556, 1.286, 4.506], [2.553, 3.825, 4.506], [-0.0, 1.282, 4.516], [5.108, 3.827, 4.517], [3.826, 3.818, 5.402], [3.828, 1.288, 5.403], [1.283, 3.823, 5.405], [1.285, 1.286, 5.406], [3.82, -0.003, 6.281], [1.288, 5.109, 6.292], [3.827, 2.554, 6.327], [1.289, 2.555, 6.337], [5.099, 5.106, 7.144], [2.564, 5.108, 7.19], [2.551, 2.555, 7.251], [0.024, 2.555, 7.261], [5.082, 1.244, 8.081], [5.079, 3.864, 8.084], [2.602, 3.84, 8.162], [2.602, 1.266, 8.162], [3.897, 1.029, 8.959], [3.895, 4.076, 8.961], [1.23, 5.107, 9.294], [2.59, 2.55, 10.164], [3.863, -0.0, 11.138], [0.096, 2.554, 11.623], [1.449, -0.0, 11.987], [2.681, 2.558, 13.064], [0.155, 1.338, 14.542], [2.731, 0.004, 14.554], [0.154, 3.776, 14.542], [2.672, 2.559, 15.904], [0.122, 2.556, 17.308], [3.922, 0.002, 17.316], [1.447, 0.003, 17.323], [2.669, 2.56, 18.727], [0.168, 1.333, 20.06], [2.739, 0.004, 20.087], [0.167, 3.78, 20.067]]}, "structure_relaxed_in_r2scan": {"lattice_angstrom": [[5.11, 0.0, 0.0], [0.0, 5.11, 0.0], [-0.155, -1.277, 33.878]], "species": ["Nb", "Nb", "Pb", "Nb", "Nb", "B", "N", "N", "N", "N", "B", "B", "B", "B", "N", "N", "N", "N", "B", "B", "B", "B", "N", "N", "N", "N", "B", "B", "B", "B", "N", "N", "N", "N", "B", "B", "B", "B", "N", "N", "N", "N", "B", "B", "B", "B", "N", "N", "N", "N", "B", "B", "B", "B", "N", "N", "N", "N", "B", "B", "B", "B", "N", "N", "N", "N", "B", "B", "B", "B", "N", "N", "N", "N", "B", "B", "B", "B", "N", "N", "N", "N", "B", "B", "Nb", "Nb", "Nb", "Pb", "Nb", "Nb", "Nb", "Pb", "Nb", "Nb", "Pb", "Nb", "Nb", "Nb", "Nb", "Pb", "Nb"], "cartesian_positions_angstrom": [[2.769, 3.832, -12.209], [1.676, 1.277, -11.184], [0.158, 3.832, -11.034], [3.997, 1.277, -9.848], [2.551, 3.832, -9.241], [1.315, 1.277, -8.928], [3.799, 2.548, -8.159], [3.799, 0.006, -8.159], [1.3, 2.515, -8.091], [1.299, 0.039, -8.091], [5.094, 2.581, -7.28], [5.094, 5.086, -7.279], [2.56, 2.519, -7.182], [2.56, 0.035, -7.183], [5.096, 1.279, -6.344], [5.103, 3.833, -6.345], [2.553, 3.832, -6.3], [2.565, 1.277, -6.278], [1.26, 1.277, -5.419], [1.265, 3.832, -5.421], [3.838, 3.833, -5.424], [3.845, 1.277, -5.414], [1.27, 2.555, -4.513], [1.269, -0.001, -4.513], [3.834, 2.558, -4.516], [3.834, -0.003, -4.516], [2.556, 2.555, -3.616], [2.555, 0.0, -3.616], [5.104, 2.557, -3.614], [5.103, -0.002, -3.614], [2.555, 3.832, -2.71], [2.555, 1.278, -2.71], [5.11, 3.832, -2.71], [5.11, 1.278, -2.71], [3.832, 1.278, -1.807], [3.832, 3.832, -1.807], [1.278, 1.278, -1.807], [1.278, 3.832, -1.807], [3.832, 2.555, -0.903], [3.832, 5.11, -0.903], [1.278, 2.555, -0.903], [1.278, 5.11, -0.903], [0.0, 0.0, 0.0], [0.0, 2.555, 0.0], [2.555, 0.0, 0.0], [2.555, 2.555, 0.0], [0.0, 1.278, 0.903], [0.0, 3.832, 0.903], [2.555, 1.278, 0.903], [2.555, 3.832, 0.903], [1.278, 3.832, 1.807], [1.278, 1.278, 1.807], [3.832, 3.832, 1.807], [3.832, 1.278, 1.807], [1.278, 5.11, 2.71], [1.278, 2.555, 2.71], [3.832, 5.11, 2.71], [3.832, 2.555, 2.71], [2.554, 2.558, 3.604], [2.555, 0.001, 3.61], [0.001, 2.554, 3.61], [0.001, 0.005, 3.614], [2.552, 1.287, 4.508], [2.554, 3.827, 4.512], [0.004, 1.286, 4.524], [5.111, 3.829, 4.514], [3.828, 3.821, 5.41], [3.824, 1.295, 5.41], [1.282, 3.825, 5.415], [1.287, 1.288, 5.419], [3.815, 0.003, 6.283], [1.285, 5.11, 6.304], [3.829, 2.558, 6.337], [1.29, 2.559, 6.348], [5.086, 5.11, 7.152], [2.569, 5.112, 7.202], [2.551, 2.555, 7.272], [0.026, 2.555, 7.267], [5.076, 1.253, 8.09], [5.076, 3.858, 8.09], [2.602, 3.846, 8.182], [2.602, 1.266, 8.183], [3.899, 1.117, 8.977], [3.899, 3.994, 8.977], [1.225, 5.11, 9.268], [2.633, 2.556, 10.319], [3.898, 0.0, 11.148], [0.113, 2.555, 11.714], [1.508, 0.0, 11.978], [2.698, 2.555, 13.059], [0.202, 1.323, 14.542], [2.776, 0.0, 14.593], [0.202, 3.788, 14.542], [2.72, 2.555, 15.899], [0.177, 2.556, 17.293], [3.985, 0.001, 17.314], [1.509, 0.001, 17.369], [2.731, 2.556, 18.763], [0.253, 1.33, 20.053], [2.829, 0.001, 20.1], [0.253, 3.781, 20.053]]}}], "notes_on_the_results": {"notes": ["the search could add or remove atoms at the chemical potentials given, as if from a reservoir, and the interface energy includes what that gained; had the two crystals been their only source, with pure elements left over, the same cells would give 3.33 J/m², or less if those elements reacted in turn"]}, "run_times": ["structure search with the learned potential PET-MAD, 3 runs (101 to 143 atoms): 773 to 1,183 s each on 16 vCPUs (AMD EPYC).", "r²SCAN relaxation in our DFT code, 2 runs (101 to 143 atoms): 237 to 324 s each on 16 vCPUs (AMD EPYC).", "r²SCAN single point in our DFT code (143 atoms): 243 s on 16 vCPUs (AMD EPYC).", "r²SCAN single point in our DFT code (101 atoms): 122 s on 16 vCPUs (Intel Xeon)."]}